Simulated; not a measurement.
{"formula": "Cr3Pd12Cu", "space_group": "P4/mmm", "property": "Bader charges", "method": {"name": "r²SCAN, with Bader's analysis of the density", "program": "our DFT code", "known_error": "In our tests on over 100 crystals, our DFT code's and VASP's mean charges of an element differed by 0.01 e in the median, and by about 0.3 e at most, in perchlorates, where our DFT code's match a calculation with all the electrons."}, "notes": ["Sites are numbered by element in the order of the structure's list, and are given only where an element's atoms differ by 0.05 e or more.", "A Bader charge is not an oxidation state: in a salt it's usually smaller, and in an alloy it also counts how the atoms share the space.", "Our own script averages the atoms' charges, and gives any maximum of the density on a bond between two like atoms of a non-metal or metalloid to those atoms.", "Electrons between the atoms, as in an electride, count as an atom's unless the density has a maximum there.", "The remaining notes are on the crystal's structure and ground state.", "r²SCAN puts the magnetic metals Cr, Fe and Co too low in energy beside many of their compounds, so one that has been made can seem unstable, most of all where that element is among its competing phases.", "r²SCAN can give a metal moments that are too large, or that the real one lacks, and can choose the wrong order."], "structure": {"cell": {"a": 3.882, "c": 15.496}, "sites": [["Cr", "1a", 0, 0, 0], ["Cr", "2g", 0, 0, 0.2528], ["Pd", "1c", 0.5, 0.5, 0], ["Pd", "1d", 0.5, 0.5, 0.5], ["Pd", "2h", 0.5, 0.5, 0.2519], ["Pd", "4i", 0, 0.5, 0.1264], ["Pd", "4i", 0, 0.5, 0.3772], ["Cu", "1b", 0, 0, 0.5]], "relaxed_in": "r²SCAN", "starting_structure": "a calculated one from the Alexandria database"}, "values": {"mean_charges_e": {"Cr": 1.03, "Pd": -0.28, "Cu": 0.3}, "charges_of_unlike_sites_e": {"Pd1": -0.35, "Pd2": -0.11, "Pd3": -0.33, "Pd4": -0.34, "Pd5": -0.23}, "mean_basin_volumes_Å3": {"Cr": 10.6, "Pd": 15.9, "Cu": 11.3}}, "ground_state": {"method": "r²SCAN", "program": "our DFT code", "energy_above_hull_meV_per_atom": 4, "magnetic_order": "antiferromagnetic"}, "run_times": {"this_property": ["Our DFT code, r²SCAN single point with Bader charges (32 atoms, 324 k-points, spin-polarised): 3.3 min on 16 vCPUs (AMD EPYC)."]}}